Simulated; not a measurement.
{"material": "amorphous Ti₅₉Pb₄₁ oxide", "nominal_atomic_percent": {"O": 61.39, "Pb": 15.83, "Ti": 22.78}, "how_its_cells_were_made": "The learned potential PET-MAD-S 1.6 cooled 6 melts of about 101 atoms (starting temperature 3300 to 4000 K) at 72 to 87 K/ps, with its pressure corrected to DFT's, to 45% of their starting temperature, and then to 300 K in a few ps. VASP, in r²SCAN+rVV10 without spin, then relaxed each glass's atoms and volume at 0 K. Springs kept the hot anions from pairing. So fast a quench leaves more disorder than a real glass has, and the composition may really crystallise or unmix.", "cells": 6, "density": {"method": "The volume that VASP's r²SCAN+rVV10 gave after the learned potential's quench.", "known_error": "It was 4% from the measured density (root mean square) in 45 oxide glasses and dense films.", "g_per_cm3": 6.13}, "thermal_conductivity": {"method": "Calculated by the harmonic theory of Allen and Feldman, in r²SCAN+rVV10 without spin, by our plane-wave PAW DFT code. That relaxed each cell's atoms again at its volume, to 0.003 eV/Å, and found its force constants by perturbation theory, at 500 eV and Γ. They were interpolated to 4×4×4 wavevectors, with the long-ranged forces of the Born charges. A mode's diffusivity sums its couplings to the others by the heat flux, and we gave that sum's delta function a Gaussian's standard deviation of 0.96 to 1 meV, which is four spacings of the lower half of the modes. The modes have Bose–Einstein statistics, and the structure is frozen at every temperature. Anharmonicity, the long free paths of sound waves, any electrons' heat and a film's interfaces are left out.", "known_error": "It usually reads low, and it failed its check on films. For about 55 bulk oxide glasses at room temperature, it gave a median 0.8 of the measured value, and 0.65 to 1.1 for eight in ten. About a quarter of those were measured as diffusivities, which we multiplied by our own heat capacities. For 19 oxide and nitride films the median was 0.8 too, but that range was 0.5 to 1.6, and it predicted the changes between one laboratory's films no better than assuming none. In–Zn and In–Ga–Zn oxides read 0.45 to 0.75, and no oxide of Hf or Zr could be checked. Other temperatures are nearly unchecked, and the cold values can be much lower still, as Si₃N₄'s was at 100 K.", "numerical_tests": "In tests on three to fourteen oxide cells each, other k-points, a higher cutoff or HSE06 moved the value at 300 K by under 2%. Twice the atoms moved Al₂O₃'s by 2%, and SiO₂'s by −1 ± 8%. VASP's force constants, with our own sum, agreed within 3% in two cells.", "cautions": ["Some of these results are doubtful; see the notes after them."], "at_300_k_w_per_m_k": 0.665, "its_standard_error_over_the_cells": 0.02, "by_cell_at_300_k_w_per_m_k": {"1": 0.645, "2": 0.654, "3": 0.74, "4": 0.695, "5": 0.607, "6": 0.647}, "thermal_diffusivity_at_300_k_mm2_per_s": 0.298, "by_temperature_w_per_m_k": {"100 K": 0.323, "150 K": 0.453, "200 K": 0.548, "250 K": 0.616, "300 K": 0.665, "400 K": 0.726, "500 K": 0.76, "600 K": 0.781}, "notes_on_the_results": {"cautions": ["In cell 2, some interpolated modes away from Γ are imaginary, and are left out."]}}, "minimum_thermal_conductivity": {"method": "Cahill and Pohl's formula, for comparison, with the speeds of sound from Voigt's averages of VASP's r²SCAN+rVV10 elastic constants. For those a learned potential proposed how the ions follow a strain.", "known_error": "For about 75 oxides and nitrides, the value at 300 K was a median 1.0 times the measured one, and 0.7 to 1.6 for eight in ten. Such cells' Young's moduli average about a fifth under the measured ones, so the speeds are probably a tenth low.", "longitudinal_and_transverse_speeds_km_per_s": [3.71, 1.91], "at_300_k_w_per_m_k": 0.67, "at_high_temperature_w_per_m_k": 0.7}, "thermodynamics": {"method": "Our harmonic sums over the same r²SCAN+rVV10 modes of our DFT code, at constant volume.", "known_error": "They weren't checked against measurements. They leave out anharmonicity, expansion, the glass transition and the configurational entropy.", "heat_capacity_j_per_g_k": {"100 K": 0.172, "150 K": 0.242, "200 K": 0.296, "250 K": 0.335, "300 K": 0.363, "400 K": 0.4, "500 K": 0.42, "600 K": 0.433}, "vibrational_entropy_at_300_k_j_per_k_and_mole_of_atoms": 23.7, "zero_point_energy_mev_per_atom": 62.6}, "vibrations": {"method": "Our sums over the same harmonic r²SCAN+rVV10 modes and Allen–Feldman diffusivities of our DFT code, with the cells pooled. A participation ratio is 1 where all atoms share a mode's energy equally.", "known_error": "They weren't checked against measurements. In four cells of various glasses, VASP's wavenumbers agreed within about 5 cm⁻¹ (root mean square). So small a cell describes the lowest band poorly, and overstates a localised mode's participation ratio.", "columns": ["per cent of the modes", "their mean diffusivity in mm²/s", "per cent of the conductivity at 300 K", "their mean participation ratio at Γ", "per cent of the infrared intensity at Γ, by the Born charges of every cell"], "by_wavenumber_per_cm": {"0 to 50": [5.8, 0.372, 9.3, 0.11, 0.3], "50 to 100": [11.7, 0.234, 11.6, 0.16, 1.8], "100 to 150": [7.7, 0.323, 10.3, 0.43, 3.5], "150 to 200": [8.1, 0.337, 11.1, 0.43, 3.5], "200 to 250": [8.4, 0.333, 10.8, 0.41, 4.6], "250 to 300": [8.2, 0.329, 10.1, 0.4, 6.3], "300 to 350": [7.7, 0.325, 8.8, 0.4, 8.2], "350 to 400": [6.9, 0.291, 6.6, 0.38, 9.4], "400 to 450": [5.9, 0.259, 4.7, 0.33, 8.4], "450 to 500": [5.4, 0.237, 3.7, 0.29, 9.6], "500 to 550": [4.9, 0.254, 3.2, 0.26, 11.0], "550 to 600": [4.2, 0.283, 2.8, 0.26, 9.1], "600 to 650": [4.1, 0.292, 2.5, 0.27, 10.0], "650 to 700": [2.9, 0.309, 1.7, 0.25, 5.7], "700 to 750": [2.4, 0.3, 1.2, 0.25, 3.5], "750 to 800": [2.9, 0.22, 1.0, 0.19, 2.7], "800 to 850": [2.3, 0.178, 0.6, 0.15, 1.8], "850 to 900": [0.6, 0.082, 0.1, 0.06, 0.4], "900 to 950": [0.1, 0.029, 0.0, 0.03, 0.2]}}, "dielectric_response": {"method": "Perturbation theory in r²SCAN+rVV10 by our DFT code, on a shifted 2×2×2 mesh, with the ions' part from the harmonic modes at Γ. One soft mode can dominate that part in a cell, so these are medians over every cell.", "known_error": "These weren't themselves checked against measurements. In 356 oxide cells both constants were a median 2% above those of a method in VASP, whose static constant erred by about 25% against measured oxides. That one was 1.6 to 1.8 times too high for five of nine films with much La or Zr, and only 0.4 to 0.6 of the four highest measured constants, those of Nb₂O₅, SrTa₂O₆, LaLuO₃ and a bismuth borate.", "electronic_dielectric_constant": 5.23, "static_dielectric_constant": 29.4, "mean_born_charges_e": {"O": -2.64, "Pb": 3.28, "Ti": 4.82}}, "run_times": ["r²SCAN+rVV10 relaxation, perturbation theory with a field and Allen–Feldman sums in our DFT code, 6 runs (101 atoms): 652 to 1,337 s each on 16 vCPUs (AMD EPYC, Intel Xeon)."]}